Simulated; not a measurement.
{"material": "amorphous Mg₇₀Cu₂₈.₅Au₁.₅", "nominal_atomic_percent": {"Au": 1.5, "Cu": 28.5, "Mg": 70.0}, "how_its_cells_were_made": "The learned potential PET-MAD-S 1.6 cooled 6 melts of about 100 atoms (starting temperature 1200 to 1400 K) at 13 to 15 K/ps, with its pressure corrected to DFT's, to 45% of their starting temperature, and then to 300 K in a few ps. VASP, in r²SCAN at one k-point, without spin, then relaxed each glass's atoms and volume at 0 K. So fast a quench leaves more disorder than a real glass has, and the composition may really crystallise or unmix.", "cells": 6, "density": {"method": "The volume that VASP's r²SCAN gave after the learned potential's quench.", "known_error": "Against 31 measured amorphous metals it was 3% high on average, and its root-mean-square error in a change was 9%.", "g_per_cm3": 3.41}, "resistivity": {"method": "Calculated by the Kubo–Greenwood formula, in r²SCAN without spin, by our plane-wave PAW DFT code, at 500 eV on a shifted 3×3×3 mesh. The formula's delta function is broadened to a half-width of 0.1 eV at 1/e of its height. The cells' conductivities are averaged over the axes and then over the cells. The structure is VASP's relaxed one, with no thermal motion, so the temperature enters only by the Fermi function. Spin–orbit coupling, localisation beyond the cell, and a real sample's impurities, voids and surfaces are left out.", "known_error": "It narrowly missed our bar on 93 measured amorphous metals with under 40% of Mn, Fe and Co. It was about 10% low on average, and the root-mean-square error of the logarithm was 26% (32% among films), against 53% for one constant. By a split made afterwards, the 71 that are based on transition metals give 21% against 28%, with 83% of clearly different pairs in the right order, where our bar is 85%. All ten that measure over 300 µΩ cm came out at 0.4 to 0.7 of that. Only one of the 93 held nitrogen, and none was a boride or phosphide of an early transition metal.", "numerical_tests": "In tests on other cells, a 4×4×4 mesh moved seven resistivities by −2 to +7%. In PBEsol, 200 atoms moved three glasses' by about 1%, and raised a better conductor's by 19%. Our own sum on VASP's matrix elements agreed within 3% in three cells, in r²SCAN and PBEsol.", "cautions": ["Some of these results are doubtful; see the notes after them."], "at_300_k_microohm_cm": 69.7, "its_standard_error_over_the_cells": 3.0, "by_cell_microohm_cm": {"1": 70.4, "2": 69.0, "3": 82.4, "4": 69.7, "5": 59.8, "6": 70.6}, "at_other_broadenings_microohm_cm": {"0.05 eV": 87.7, "0.2 eV": 68.5, "0.4 eV": 73.5}, "notes_on_the_results": {"cautions": ["In cells 1, 3, 4 and 5, the program found no broadening at which the conductivity is level at 300 K.", "Halving or doubling the broadening changes it by over a fifth, so it isn't converged.", "Among the 16 checked alloys that were calculated at under 100 µΩ cm, one constant did nearly as well as this method (27% against 24%), and so good a conductor can need a larger cell."]}}, "thermal_conductivity": {"method": "The electrons' part is from the same Kubo–Greenwood sums, in r²SCAN without spin, by our plane-wave PAW DFT code. The vibrations' part is by the harmonic theory of Allen and Feldman, in r²SCAN without spin, by our plane-wave PAW DFT code. That relaxed the atoms of cells 1 and 2 again, and found the force constants by perturbation theory, at 500 eV and Γ with the levels smeared by 0.2 eV. They were interpolated to 4×4×4 wavevectors, and the theory's delta function was given a standard deviation of 0.59 meV. The structure is frozen at every temperature. Anharmonicity and the long free paths of sound waves are left out.", "known_error": "It failed our check on 17 totals from laboratories, with a root-mean-square error of the logarithm of 44%, against 42% for a guess from one resistivity for all. Without one paper's three Fe–Sn films, whose values are indirect, those are 27 and 39%. By a split made afterwards, the seven non-magnetic ones, all bulk glasses of Zr or Pd, give 9 and 15%, but are too few to judge by. The electrons' part has the resistivity's error. In five non-magnetic glasses the vibrations' part was 0.4 to 0.8 of what the measured total leaves after the Wiedemann–Franz law. Only room temperature was compared.", "cautions": ["Some of these results are doubtful; see the notes after them."], "total_at_300_k_w_per_m_k": 11.6, "electrons_part_at_300_k_w_per_m_k": 11.0, "their_lorenz_number_v2_per_k2": 2.55e-08, "vibrations_part_at_300_k_w_per_m_k": 0.59, "total_by_temperature_w_per_m_k": {"100 K": 3.89, "150 K": 5.86, "200 K": 7.78, "250 K": 9.67, "300 K": 11.6, "400 K": 15.4, "500 K": 19.7, "600 K": 24.4}, "notes_on_the_results": {"cautions": ["In cell 1, some interpolated modes away from Γ are imaginary, and are left out."]}}, "thermopower": {"method": "The same Kubo–Greenwood sums, in r²SCAN without spin, by our plane-wave PAW DFT code.", "known_error": "It isn't converged in the mesh or the broadening, and halving or doubling that flipped its sign in about a third of 270 alloys. In three papers' nine glasses, eight of them based on Ca or Ga, its sign was right, and its root-mean-square error was 4 µV/K, against 6 for guessing zero. It didn't follow their changes with composition.", "at_300_k_microvolt_per_k": 9.7, "its_standard_error_over_the_cells": 6.0, "at_other_broadenings_microvolt_per_k": {"0.05 eV": 9.6, "0.2 eV": 5.4}}, "density_of_states": {"method": "Our sums over the same levels, in r²SCAN without spin, by our plane-wave PAW DFT code, each broadened by exp(−x²/s²) with s = 0.15 eV, and counting both spins.", "known_error": "It wasn't checked against measurements. A measured Sommerfeld coefficient is larger than the bare one, by the electrons' coupling to vibrations and spins.", "at_the_fermi_level_per_ev_and_atom": 0.27, "bare_sommerfeld_coefficient_mj_per_k2_and_mole_of_atoms": 0.64, "by_depth_below_the_fermi_level_per_ev_and_atom": {"0.5 eV": 0.39, "1 eV": 0.37, "1.5 eV": 0.35, "2 eV": 0.43, "2.5 eV": 1.0, "3 eV": 2.04, "3.5 eV": 1.93, "4 eV": 1.03, "4.5 eV": 0.37, "5 eV": 0.28, "5.5 eV": 0.44, "6 eV": 0.18, "6.5 eV": 0.14, "7 eV": 0.12, "7.5 eV": 0.1, "8 eV": 0.06}}, "thermodynamics": {"method": "Our harmonic sums over the modes of cells 1 and 2, in r²SCAN without spin, by our plane-wave PAW DFT code, at constant volume and with no part for electrons or spins.", "known_error": "They weren't checked against measurements. They leave out anharmonicity, expansion, the glass transition and the configurational entropy.", "heat_capacity_j_per_g_k": {"100 K": 0.389, "150 K": 0.504, "200 K": 0.561, "250 K": 0.592, "300 K": 0.61, "400 K": 0.629, "500 K": 0.638, "600 K": 0.643}, "vibrational_entropy_at_300_k_j_per_k_and_mole_of_atoms": 32.7, "zero_point_energy_mev_per_atom": 33.4}, "run_times": ["r²SCAN ground state and Kubo–Greenwood sums in our DFT code, 6 runs (99 to 101 atoms): 200 to 231 s each on 16 vCPUs (AMD EPYC).", "r²SCAN relaxation, perturbation theory and Allen–Feldman sums in our DFT code, 2 runs (99 to 101 atoms): 694 to 753 s each on 16 vCPUs (AMD EPYC)."]}